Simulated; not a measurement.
{"formula": "FeRhPt3", "space_group": "Cmcm", "property": "electric field gradients and quadrupole couplings", "method": {"name": "r²SCAN", "program": "dft", "known_error": "These runs use the DFT code's usual PAW data, as the ground state did."}, "notes": ["The gradients are for atoms at rest. Vzz is the tensor's principal value of largest size. A site's number counts its element's sites in the structure's order.", "Spin–orbit coupling is left out, which can move the gradients at and beside Pt. In our tests it moved some heavy elements' by next to nothing, and Bi's in Bi₂Se₃ by over half.", "The gradients are those of the magnetic state, whose order, uneven filling of the orbitals or slight distortion can give a site a gradient or an asymmetry that the structure's symmetry forbids. Where it makes a site's atoms differ, the largest is given.", "The remaining notes are on the crystal's structure and ground state.", "r²SCAN puts the magnetic metals Cr, Fe and Co too low in energy beside many of their compounds, so one that has been made can seem unstable, most of all where that element is among its competing phases.", "The magnetic orders were compared without spin–orbit coupling, which is strong on Rh, and can change which is lowest.", "r²SCAN can give a metal moments that are too large, or that the real one lacks, and can choose the wrong order."], "caution": "Some of these results are doubtful; see the notes after them.", "structure": {"cell": {"a": 3.871, "b": 19.517, "c": 3.847}, "sites": [["Fe", "4c", 0, 0.1502, 0.25], ["Rh", "4c", 0, 0.3492, 0.25], ["Pt", "4c", 0, 0.5529, 0.25], ["Pt", "4c", 0, 0.7504, 0.25], ["Pt", "4c", 0, 0.9454, 0.25]], "relaxed_in": "r²SCAN", "starting_structure": "a calculated one from the Alexandria database"}, "values": {"sites": {"Fe": {"Vzz_1e21_V_per_m2": -0.81, "asymmetry": 0.68}, "Rh": {"Vzz_1e21_V_per_m2": -2.74, "asymmetry": 0.47}, "Pt1": {"Vzz_1e21_V_per_m2": 2.95, "asymmetry": 0.54, "Vzz_axis": "along b"}, "Pt2": {"Vzz_1e21_V_per_m2": -0.93, "asymmetry": 0.77, "Vzz_axis": "along a"}, "Pt3": {"Vzz_1e21_V_per_m2": 2.3, "asymmetry": 0.88, "Vzz_axis": "along b"}}}, "ground_state": {"method": "r²SCAN", "program": "dft", "energy_above_hull_meV_per_atom": 11, "magnetic_order": "ferromagnetic"}, "notes_on_the_results": {"notes": ["At Pt2, a coarser mesh of k-points changes the gradient by 10%.", "By Löwdin's projections in the DFT code, Pt1's d orbitals hold 8.97 electrons, and dxy + dx²−y² − (dxz + dyz)/2 − dz² is −0.03, with z along the axis of Vzz; Pt2's d orbitals hold 8.97 electrons, and dxy + dx²−y² − (dxz + dyz)/2 − dz² is +0.02, with z along the axis of Vzz; Pt3's d orbitals hold 8.97 electrons, and dxy + dx²−y² − (dxz + dyz)/2 − dz² is −0.05, with z along the axis of Vzz. These counts move charge from anions to cations, so they compare only between sites with like neighbours, and to about 0.03 electron. A positive imbalance makes Vzz more positive, but uneven p orbitals, which aren't counted, often outweigh it.", "The gradient at Pt1, Pt2 and Pt3 is what is left of large parts that cancel.", "At Fe and Rh, a coarser mesh of k-points may change the gradient by up to a quarter, or by 0.04 × 10²¹ V/m² where it is small.", "We haven't compared a gradient at Pt1, Pt2 and Pt3 with measurement, so the known error doesn't cover it.", "Where the asymmetry is near 1, Vzz's sign and axis say little."]}, "run_times": {"this_property": ["r²SCAN single point with electric field gradients (10 atoms, 2,700 k-points, spin-polarised): 3.1 min on 16 vCPUs (Intel Xeon).", "r²SCAN single point with electric field gradients on a coarser k-mesh as a check (10 atoms, 1,512 k-points, spin-polarised): 47 s on 16 vCPUs (Intel Xeon).", "r²SCAN single point (10 atoms, 640 k-points, spin-polarised): 58 s on 16 vCPUs (AMD EPYC).", "Together these used 77 vCPU-minutes."]}}